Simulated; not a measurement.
{"property": "energy of a planar fault", "host": "CdSe", "host_structure": "wurtzite", "fault": "inversion domain boundary of the type IDB* on (1 0 -1 0)", "series": ["The inversion domain boundary of the type IDB* on (1 0 -1 0) in wurtzite crystals", "Planar faults in wurtzite CdSe"], "definition": "The energy is the excess over the perfect crystal, for each unit of the fault's area. The two elements change places across the boundary, and one side is shifted by c/2, so that as built no like atoms bond. As it relaxed, its two sides moved 0.2 Å sideways from the ideal structure's.", "method": "r²SCAN, with plane waves and PAW, in a periodic cell of 64 atoms with no vacuum, and two boundaries in its 60 Å. The learned potential PET-MAD relaxed 4 shaken starts, and 4 in cells doubled in the plane. r²SCAN relaxed the ideal structure, the potential's lowest and a shake of the best, with the atoms and the cell's third vector free. No atom was added or removed. The plane waves faded out smoothly about a cutoff of 450 eV, with Gaussian smearing of 0.01 eV, and energies are taken to zero width. It was relaxed on 6×4×1 k-points, and its energy is on 11×7×1. The DFT code's search for lower electronic states ran on each final structure, and included magnetic ones. HSE06, PBEsol and LDA repeated it as single points on r²SCAN's structures, at 300, 300 and 300 eV. The structures were scaled by 0.992 for PBEsol and 0.980 for LDA, which brings the pure host to that functional's own volume. HSE06 took the coarser mesh, and its energies add r²SCAN's change from that to the finer one. TASK gave band edges alone. There is no spin–orbit coupling, and no vibration or temperature. Neighbours are listed out to 3.24 Å, or to 1.22 times the nearest one's distance if that is more.", "known_errors": "Boundaries of this sort haven't been checked against measurements. Cells half as long again moved 14 faults' energies by 1.2 mJ/m² (0.5%) on average, and at most by 9 (2.5%). A search with about three times the starts changed none of 19 boundaries drawn at random.", "fault_energy_mJ_per_m2": {"r2SCAN": 93.6, "HSE06": 86.5, "PBEsol": 93.2, "LDA": 110}, "agreement": "The methods agree on the sign. They span 23.5, or 25% of their mean size.", "band_edges": {"about": "These are one-electron levels of the repeated cell, with no exciton. Each shift is from the perfect crystal's edge, aligned by the atoms' potentials midway between faults, and a narrowing over the gap means that the bands overlap. r²SCAN looked for the edges at the crystal's valleys and along lines of the plane's zone, and the other functionals took its best k-points, which are in the cell's first two reciprocal vectors. A share is a level's within 4 Å of a fault's middle, where 25% of the atoms lie. A level that the fault binds weakly or repels depends on the faults' spacing. A shift away from the gap comes from the repetition, and a lone fault has none. Against 12 measured falls of an exciton's energy at stacking faults, HSE06's narrowing had a median error of 23% (0.03 eV). It was within 15% for six of seven faults in 4H-SiC and 78% too large for the (4,1) fault, and 31 to 52% too small in GaN, ZnO and GaAs. Other boundaries' levels weren't checked. Cells half as long again moved five narrowings by 0.02 eV (14%) on average, and more than doubled 3C-SiC's, which is polar.", "HSE06": {"perfect_gap_eV": 1.545, "narrowing_eV": -0.017, "last_filled_level": {"shift_eV": 0.001, "share_near_a_fault": 0.33, "k_in_the_plane": [0.0, 0.0]}, "first_empty_level": {"shift_eV": 0.018, "share_near_a_fault": 0.24, "k_in_the_plane": [0.0, 0.0]}}, "r2SCAN": {"perfect_gap_eV": 1.111, "narrowing_eV": -0.015, "last_filled_level": {"shift_eV": 0.003, "share_near_a_fault": 0.27, "k_in_the_plane": [0.0, 0.0]}, "first_empty_level": {"shift_eV": 0.018, "share_near_a_fault": 0.24, "k_in_the_plane": [0.0, 0.0]}}, "TASK": {"perfect_gap_eV": 2.112, "narrowing_eV": -0.012, "last_filled_level": {"shift_eV": 0.009, "share_near_a_fault": 0.4, "k_in_the_plane": [0.0, 0.0]}, "first_empty_level": {"shift_eV": 0.021, "share_near_a_fault": 0.22, "k_in_the_plane": [0.0, 0.0]}}, "agreement_on_the_narrowing": "The methods agree on the sign. They span 0.005, or 34% of their mean size."}, "at_the_fault_r2SCAN": {"energy_for_each_cell_of_the_plane_meV": 179.4, "area_of_that_cell_ang2": 30.72, "on_the_coarser_mesh_mJ_per_m2": 93.6, "expansion_along_the_normal_ang": 0.106, "nearest_inequivalent_atoms": [{"element": "Cd", "height_ang": -5.08, "neighbours_ang": "2 Se at 2.653, 2 Se at 2.658", "bader_charge_e": 0.82}, {"element": "Se", "height_ang": -5.05, "neighbours_ang": "3 Cd at 2.657, 1 Cd at 2.663", "bader_charge_e": -0.83}, {"element": "Se", "height_ang": -2.58, "neighbours_ang": "2 Cd at 2.637, 2 Cd at 2.659", "bader_charge_e": -0.82}, {"element": "Cd", "height_ang": -2.53, "neighbours_ang": "2 Se at 2.638, 2 Se at 2.662", "bader_charge_e": 0.83}, {"element": "Cd", "height_ang": -1.4, "neighbours_ang": "2 Se at 2.637, 1 Se at 2.678, 1 Se at 2.688", "bader_charge_e": 0.83}, {"element": "Se", "height_ang": -1.27, "neighbours_ang": "2 Cd at 2.638, 1 Cd at 2.678, 1 Cd at 2.688", "bader_charge_e": -0.84}]}, "starts_on_the_coarser_mesh_r2SCAN": [{"start": "the ideal structure", "atoms": 64, "energy_mJ_per_m2": 93.6, "sideways_move_from_the_ideal_ang": 0.24, "ended": "as the one given"}, {"start": "the potential's lowest", "atoms": 64, "energy_mJ_per_m2": 93.6, "sideways_move_from_the_ideal_ang": 0.24}, {"start": "a shake of the best", "atoms": 64, "energy_mJ_per_m2": 93.6, "sideways_move_from_the_ideal_ang": 0.24}], "perfect_crystal_r2SCAN": {"space_group": "P6_3mc (186)", "unstrained_cell_to_which_the_indices_refer": {"a_ang": 4.34, "b_ang": 4.34, "c_ang": 7.078, "alpha": 90.0, "beta": 90.0, "gamma": 120.0}, "bulk_modulus_at_fixed_shape_and_sites_GPa": 51, "unstrained_gap_eV": 1.11, "atoms": [{"element": "Cd", "neighbours_ang": "3 Se at 2.655, 1 Se at 2.661", "bader_charge_e": 0.83}, {"element": "Se", "neighbours_ang": "3 Cd at 2.655, 1 Cd at 2.661", "bader_charge_e": -0.83}]}, "structure_r2SCAN": {"space_group": "Pbam (55)", "cell_ang": [[4.34, 0.0, 0.0], [0.0, 7.078, 0.0], [0.0, 0.0, 60.348]], "atoms_ang": ["Cd 0.000 6.956 1.151", "Se 0.000 4.296 1.142", "Cd 2.170 3.417 2.394", "Se 2.170 0.756 2.404", "Cd 2.170 6.957 4.911", "Se 2.170 4.296 4.900", "Cd 0.000 3.416 6.150", "Se 0.000 0.756 6.167", "Cd 0.000 6.960 8.676", "Se 0.000 4.298 8.654", "Cd 2.170 3.411 9.897", "Se 2.170 0.753 9.935", "Cd 2.170 6.970 12.454", "Se 2.170 4.310 12.398", "Cd 0.000 3.394 13.584", "Se 0.000 0.719 13.706", "Se 0.000 3.691 16.255", "Cd 0.000 1.016 16.377", "Se 2.170 7.178 17.563", "Cd 2.170 4.518 17.507", "Se 2.170 3.656 20.026", "Cd 2.170 0.999 20.064", "Se 0.000 7.190 21.307", "Cd 0.000 4.528 21.285", "Se 0.000 3.654 23.795", "Cd 0.000 0.993 23.811", "Se 2.170 7.191 25.062", "Cd 2.170 4.531 25.050", "Se 2.170 3.653 27.557", "Cd 2.170 0.993 27.567", "Se 0.000 7.192 28.819", "Cd 0.000 4.531 28.810", "Se 0.000 3.653 31.316", "Cd 0.000 0.992 31.325", "Se 2.170 7.192 32.579", "Cd 2.170 4.532 32.569", "Se 2.170 3.652 35.074", "Cd 2.170 0.992 35.086", "Se 0.000 7.193 36.341", "Cd 0.000 4.532 36.324", "Se 0.000 3.651 38.828", "Cd 0.000 0.989 38.850", "Se 2.170 7.195 40.109", "Cd 2.170 4.538 40.071", "Se 2.170 3.639 42.572", "Cd 2.170 0.979 42.628", "Se 0.000 7.230 43.880", "Cd 0.000 4.555 43.758", "Cd 0.000 6.933 46.552", "Se 0.000 4.258 46.429", "Cd 2.170 3.431 47.681", "Se 2.170 0.771 47.737", "Cd 2.170 6.950 50.238", "Se 2.170 4.292 50.200", "Cd 0.000 3.421 51.459", "Se 0.000 0.759 51.481", "Cd 0.000 6.955 53.985", "Se 0.000 4.295 53.969", "Cd 2.170 3.418 55.224", "Se 2.170 0.757 55.236", "Cd 2.170 6.956 57.741", "Se 2.170 4.295 57.731", "Cd 0.000 3.417 58.985", "Se 0.000 0.757 58.993"]}, "run_times": ["r²SCAN relaxation of the perfect crystal, in the DFT code (4 atoms): 20 s on 8 vCPUs (AMD EPYC).", "a search of a boundary's structures on the learned potential PET-MAD (64 atoms): 59 s on 16 vCPUs (AMD EPYC).", "r²SCAN relaxation of a fault, with single points of it and of the perfect crystal, in the DFT code (64 atoms): 2,536 s on 16 vCPUs (Intel Xeon).", "HSE06 single points on r²SCAN's structures, in the DFT code (64 atoms): 1,994 s on 16 vCPUs (Intel Xeon).", "PBEsol search for the perfect crystal's volume, in the DFT code (4 atoms): 10 s on 8 vCPUs (Intel Xeon).", "PBEsol single points on r²SCAN's structures, in the DFT code (64 atoms): 566 s on 16 vCPUs (Intel Xeon Platinum 8375C).", "LDA search for the perfect crystal's volume, in the DFT code (4 atoms): 13 s on 8 vCPUs (Intel Xeon).", "LDA single points on r²SCAN's structures, in the DFT code (64 atoms): 838 s on 16 vCPUs (AMD EPYC 9755).", "TASK single points on r²SCAN's structures, in the DFT code (64 atoms): 1,002 s on 16 vCPUs (AMD EPYC 9755)."]}